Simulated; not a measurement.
{"what": "The least recoil energy that knocks Hf off a surface, as in sputtering and in the ion step of plasma atomic layer etching", "surface": "bare monoclinic HfO₂(-111)", "kick": "It's given to the Hf atom, along the outward normal.", "series": "Other records change the material, its ending, the modifier, its coverage, the kicked atoms or the angle.", "method": "Born–Oppenheimer molecular dynamics in plane-wave PAW DFT, with r²SCAN in VASP, a cutoff of 400 eV and no dipole correction. It has Γ alone, Gaussian smearing of 0.08 eV, whose free energy it follows, and the PAW files Hf_pv and O.", "search": "The kicked atoms are given one common velocity, and the rest start still, at 0 K. Velocity Verlet moves them on VASP's forces, with no thermostat and a time step that keeps each move under about 0.1 Å. As bonds stretch, the electrons are solved again from spin-polarised starts, and a lower state is taken. A trial near the threshold then goes back to about where that state became the lower. The energy that it still gains is added to the outward motion of the kicked atoms and their ligands. A trial ends once the leading atom has turned back, or has come clear, with whatever it carries, by 2.5 Å more than the covalent radii's sum and at least 4 Å, or by 0.8 Å less once it's over the whole slab and pulled by under 0.2 eV/Å. One that does neither in 1.6 ps or 700 steps, or that nears the slab's next image, counts as not leaving. One that is clear counts as leaving if it has energy to spare. That is its kinetic energy along the normal, less the binding that remains and the numerical drift of the total energy, of which a hot molecule, or one with atoms that weren't kicked, is charged only its rise's share. The binding comes from the slab and the fragment calculated apart, each neutral and as it stands. Kicks are tried until one that takes it off and one that doesn't lie within 6%. That assumes that a stronger kick never does less, which can fail where the atom runs into others or can take them with it. Where that seemed likely, a weaker kick was tried too.", "limits": "This is one site and one direction, and counts only the first flight. What leaves is taken to be neutral, and the electrons stay in their lowest state that was found. Their total spin is free to change, which a real flight may be too quick for, and would then cost more. There are no vibrations, which would spread the threshold, and no spin–orbit coupling, which would lower it for a heavy open-shell atom. It isn't the ion energy at which sputtering begins, since an ion passes on only part of its energy, and that has to be turned outwards.", "check_against_measurements": "Three thresholds in r²SCAN were checked against electron-beam damage. A threshold's largest part is the energy to free an atom, which was checked by 24 elements' cohesive energies, without zero-point or spin–orbit terms. In r²SCAN those are a mean of 0.36 eV (6%) off, and the differences between elements 0.51 eV (25%), of which 94% have the right sign. The three thresholds meet the marks that were set beforehand, and those differences miss theirs, of 20%. Neither check has a surface of this sort, so it's unchecked.", "slab": "Hf₃₆O₇₂, over 131 Å². The slab was cut from the bulk crystal, with 3 trilayers, of which the lowest is held. Its back is bare and relaxed. Its lattice is r²SCAN+rVV10's, from our DFT code. Its free atoms were relaxed in r²SCAN in VASP, to a largest force of 0.04 eV/Å.", "threshold_in_r²SCAN": {"eV": 16.9, "between_eV": [16.47, 17.38], "found": "where the spare energy vanishes, by interpolation", "the_Hf_leaves_just_above_it_as": "HfO₂"}, "the_kicked_atoms": {"about": "In r²SCAN, before the kick. Bonds are judged by distance, up to 1.25 times the covalent radii's sum, but none is counted between a compound's cations, and only one for an H on a non-metal. Bader's charges scatter by about 0.1 e between like atoms.", "kicked_mass_Da": 178.5, "depth_of_the_Hf_under_the_highest_atom_Å": 0.91, "bonds_to_the_rest_Å": {"Hf–O": [1.96, 1.98, 2.11, 2.24, 2.25, 2.26]}, "in_the_way": "Going straight, a kicked Hf would pass 1.74 Å from O 106. They're 1.96 Å apart at rest, and their covalent radii sum to 2.41. That atom is carried off too.", "Bader_charges_e": {"the_kicked_Hf": 2.6, "mean_of_the_atoms_that_hold_it": {"O": -1.3}}, "the_slab's_gap_on_these_k_points_eV": 4.6}, "frozen_removal_energy": {"about": "The energy to take the kicked atoms far away with every atom frozen, theirs and the slab's, as single points on the r²SCAN structure. The slab and the free atoms are each neutral, and each the lowest that a few starting spins led to. The other methods start from r²SCAN's electronic states, and only rVV10 has long-range dispersion. Nothing relaxes, so it's more than a desorption energy.", "eV": {"r²SCAN": 24.62, "r²SCAN+rVV10": 24.94, "PBEsol": 24.7, "RPBE": 22.29, "HSE06": 24.69}, "the_methods": "agree that it costs energy", "spread_eV": 2.65, "spread_%_of_r²SCAN's": 10.8, "moments_in_r²SCAN_μB": {"free Hf": 2, "the slab that is left": 4.0}}, "trials_in_r²SCAN": [{"kick_eV": 16.47, "outcome": "HfO₂ comes clear, but would fall back", "after_fs": 423, "steps_calculated": 146, "highest_rise_Å": 5.02, "binding_that_remains_eV": 0.22, "spare_eV": -0.3, "drift_of_the_total_energy_%_of_the_kick": 3.2}, {"kick_eV": 17.38, "outcome": "HfO₂ leaves", "after_fs": 300, "steps_calculated": 107, "highest_rise_Å": 4.98, "kinetic_energy_along_the_normal_eV": 0.91, "binding_that_remains_eV": 0.27, "spare_eV": 0.37, "drift_of_the_total_energy_%_of_the_kick": 2.9}, {"kick_eV": 21.65, "outcome": "HfO₂ leaves", "after_fs": 190, "steps_calculated": 77, "highest_rise_Å": 5.15, "kinetic_energy_along_the_normal_eV": 4.32, "binding_that_remains_eV": 0.26, "spare_eV": 3.72, "drift_of_the_total_energy_%_of_the_kick": 2.1}, {"kick_eV": 34.77, "outcome": "HfO₂ leaves", "after_fs": 113, "steps_calculated": 66, "highest_rise_Å": 4.96, "kinetic_energy_along_the_normal_eV": 14.16, "binding_that_remains_eV": 0.22, "spare_eV": 13.7, "drift_of_the_total_energy_%_of_the_kick": 0.8}], "the_slowest_flight_that_left": {"about": "In r²SCAN, after the kick of 17.38 eV. The rise, the kinetic energy and the pull are along the normal, for the centre of mass of the kicked atoms with any ligands that hung on them, less any that have broken away. Their moment is that within the PAW spheres, which hold only part of it.", "columns": ["fs", "rise_Å", "kinetic_energy_eV", "the_cell's_potential_energy_eV", "pull_back_eV_per_Å", "moment_μB"], "rows": [[13.65, 0.58, 15.07, 2.0, 6.12, 0.0], [25.26, 1.02, 12.22, 4.11, 6.51, 0.0], [41.1, 1.55, 8.88, 6.55, 5.87, 0.0], [58.99, 2.06, 6.13, 9.06, 5.46, 0.0], [78.66, 2.51, 3.68, 10.49, 3.9, 0.0], [108.3, 3.04, 2.3, 12.57, 4.36, 0.0], [143.48, 3.53, 1.46, 13.48, 3.39, 0.0], [187.42, 4.0, 0.79, 14.11, 0.95, 0.0], [246.3, 4.51, 0.54, 14.21, 0.55, 0.0]], "hardest_pull_eV_per_Å": 6.51, "at_a_rise_of_Å": 1.02, "as_HfO₂_comes_clear": {"angle_from_the_normal_deg": 17, "kinetic_energy_of_its_sideways_motion_eV": 0.08, "kinetic_energy_of_its_rotation_and_vibration_eV": 0.65, "kinetic_energy_of_the_slab_eV": 2.04, "largest_move_of_an_atom_of_the_slab_Å": 0.69}}, "least_energy_of_a_particle_that_could_give_the_kick": {"about": "By the kinematics of one elastic head-on collision, from the r²SCAN threshold. They hold only for one direct hit from behind the atom, as by an electron that has crossed a thin foil, and aren't thresholds for a plasma's ions.", "an_ion_eV": {"He": 197.0, "Ne": 46.2, "Ar": 28.2, "Kr": 19.4, "Xe": 17.3}, "an_electron_keV": 779.0}, "tests_of_the_method": {"The frozen removal energy in r²SCAN on a shifted 2×2 mesh": {"eV": 24.64, "difference_eV": 0.02, "difference_%": 0.1}}, "structure": {"about": "In Å, with atoms counted from 0.", "cell": [[11.87, 0.0, 0.0], [-4.945, 11.033, 0.0], [0.0, 0.0, 22.8]], "symbols": ["O", "O", "O", "O", "O", "O", "O", "O", "O", "Hf", "Hf", "Hf", "O", "O", "O", "Hf", "Hf", "Hf", "Hf", "Hf", "Hf", "O", "O", "O", "Hf", "Hf", "Hf", "O", "O", "O", "O", "O", "O", "O", "O", "O", "O", "O", "O", "O", "O", "O", "O", "O", "O", "Hf", "Hf", "Hf", "O", "O", "O", "Hf", "Hf", "Hf", "Hf", "Hf", "Hf", "O", "O", "O", "Hf", "Hf", "Hf", "O", "O", "O", "O", "O", "O", "O", "O", "O", "O", "O", "O", "O", "O", "O", "O", "O", "O", "Hf", "Hf", "Hf", "O", "O", "O", "Hf", "Hf", "Hf", "Hf", "Hf", "Hf", "O", "O", "O", "Hf", "Hf", "Hf", "O", "O", "O", "O", "O", "O", "O", "O", "O"], "positions": [[-3.286, 10.529, 2.0], [2.319, 6.852, 2.0], [7.924, 3.174, 2.0], [4.985, 4.093, 2.448], [10.59, 0.416, 2.448], [-0.62, 7.771, 2.448], [4.385, 0.5, 2.553], [5.045, 7.855, 2.553], [-1.22, 4.177, 2.553], [-1.768, 9.662, 2.904], [3.837, 5.984, 2.904], [9.442, 2.306, 2.904], [2.559, 4.306, 2.949], [8.164, 0.628, 2.949], [-3.046, 7.983, 2.949], [3.79, 2.556, 3.16], [4.451, 9.911, 3.16], [-1.815, 6.234, 3.16], [0.645, 3.773, 3.445], [6.25, 0.095, 3.445], [6.91, 7.45, 3.445], [1.771, 1.988, 3.136], [2.431, 9.343, 3.136], [8.036, 5.665, 3.136], [0.579, 0.316, 3.425], [1.239, 7.671, 3.425], [6.844, 3.994, 3.425], [5.826, 2.098, 3.943], [6.486, 9.454, 3.943], [0.221, 5.776, 3.943], [0.09, 9.564, 4.154], [5.695, 5.886, 4.154], [-0.571, 2.208, 4.154], [-2.697, 10.416, 4.492], [2.908, 6.738, 4.492], [8.513, 3.06, 4.492], [3.738, 2.889, 5.126], [4.398, 10.244, 5.126], [-1.868, 6.567, 5.126], [1.03, 3.856, 5.49], [6.635, 0.179, 5.491], [7.295, 7.534, 5.49], [0.225, 0.263, 5.724], [0.885, 7.619, 5.724], [6.49, 3.941, 5.724], [5.486, 2.024, 6.025], [6.146, 9.379, 6.025], [-0.119, 5.702, 6.025], [4.219, 0.429, 6.198], [4.879, 7.784, 6.198], [-1.386, 4.106, 6.198], [0.368, 9.592, 6.267], [5.973, 5.914, 6.267], [-0.292, 2.236, 6.267], [-2.666, 10.894, 6.492], [2.939, 7.217, 6.492], [8.544, 3.539, 6.492], [-1.57, 9.025, 6.571], [4.035, 5.347, 6.572], [9.64, 1.67, 6.572], [2.766, 3.751, 6.733], [8.371, 0.073, 6.733], [-2.839, 7.428, 6.733], [1.763, 1.837, 7.03], [2.424, 9.192, 7.03], [8.029, 5.515, 7.03], [1.616, 5.596, 7.261], [7.221, 1.918, 7.262], [-3.989, 9.273, 7.262], [4.516, 2.888, 7.629], [5.176, 10.243, 7.629], [-1.09, 6.565, 7.628], [0.398, 10.054, 8.271], [6.003, 6.375, 8.272], [-0.263, 2.697, 8.272], [-2.396, 10.923, 8.604], [3.21, 7.246, 8.603], [8.814, 3.568, 8.604], [2.425, 3.68, 8.816], [8.031, 0.002, 8.817], [-3.18, 7.357, 8.816], [1.403, 1.784, 9.338], [2.063, 9.139, 9.338], [7.668, 5.461, 9.338], [0.22, 0.109, 9.637], [0.879, 7.464, 9.632], [6.485, 3.786, 9.638], [2.001, 5.683, 9.307], [7.606, 2.005, 9.308], [-3.604, 9.36, 9.308], [4.464, 3.218, 9.593], [5.125, 10.573, 9.593], [-1.141, 6.896, 9.592], [5.689, 1.472, 9.791], [6.35, 8.827, 9.791], [0.084, 5.15, 9.792], [-0.529, 10.827, 9.846], [5.076, 7.149, 9.846], [-1.189, 3.472, 9.846], [-1.738, 8.961, 10.192], [3.867, 5.284, 10.192], [9.472, 1.606, 10.192], [3.269, 1.685, 10.296], [3.929, 9.04, 10.296], [-2.336, 5.362, 10.296], [0.322, 2.612, 10.751], [0.981, 9.965, 10.751], [6.587, 6.289, 10.752]], "held_atoms": [0, 1, 2, 3, 4, 5, 6, 7, 8, 9, 10, 11, 12, 13, 14, 15, 16, 17, 18, 19, 20, 21, 22, 23, 24, 25, 26, 27, 28, 29, 30, 31, 32, 33, 34, 35], "kicked_atoms": [96], "direction_of_the_kick": [0, 0, 1], "moves_of_over_0.2_Å_by_the_end_of_the_trial_at_17.38_eV": {"O 63": [0.11, 0.04, -0.35], "O 72": [0.13, -0.53, 0.0], "O 73": [0.02, -0.18, 0.17], "O 74": [0.05, -0.35, 0.22], "O 75": [-0.51, 0.12, 0.0], "O 80": [0.39, 0.37, 0.3], "Hf 81": [-0.07, -0.11, 0.65], "Hf 82": [0.13, -0.19, -0.35], "O 84": [-0.07, -0.19, 0.65], "O 85": [0.13, -0.17, 0.31], "Hf 88": [-0.2, -0.05, -0.06], "Hf 89": [-0.33, 0.06, -0.16], "Hf 92": [0.21, -0.2, -0.03], "O 94": [-0.22, -0.1, -0.31], "O 95": [0.01, -0.16, -0.19], "Hf 96": [-0.29, 0.38, 4.98], "Hf 97": [0.01, -0.16, 0.15], "O 99": [0.83, 2.21, 6.43], "O 102": [-0.16, 0.36, 0.48], "O 105": [-0.31, -0.02, 0.32], "O 106": [-1.33, -0.36, 3.54]}}, "run_times": ["r²SCAN relaxation in VASP (108 atoms): 691 s on 32 vCPUs (AMD EPYC).", "single point in VASP (r²SCAN), 8 runs (105 to 108 atoms): 184 to 1,368 s each on 32 vCPUs (AMD EPYC, Intel Xeon).", "single points of a free atom or molecule in VASP, in several spin states (r²SCAN), 5 runs (1 to 3 atoms): 95 to 712 s each on 16 vCPUs (AMD EPYC, Intel Xeon).", "a leg of a r²SCAN trajectory in VASP, 9 runs (108 atoms): 401 to 5,088 s each on 32 vCPUs (AMD EPYC, Intel Xeon).", "single points in VASP (r²SCAN, r²SCAN+rVV10, PBEsol, RPBE), 2 runs (107 to 108 atoms): 297 to 1,193 s each on 32 vCPUs (AMD EPYC).", "single points of a free atom or molecule in VASP, in several spin states (r²SCAN, r²SCAN+rVV10, PBEsol, RPBE) (1 atoms): 642 s on 16 vCPUs (AMD EPYC).", "r²SCAN single point in VASP, with Bader's charges by critic2 (108 atoms): 170 s on 32 vCPUs (AMD EPYC).", "single points in VASP (r²SCAN, HSE06), 2 runs (107 to 108 atoms): 912 to 2,303 s each on 32 vCPUs (AMD EPYC).", "single points of a free atom or molecule in VASP, in several spin states (r²SCAN, HSE06) (1 atoms): 798 s on 16 vCPUs (Intel Xeon)."]}